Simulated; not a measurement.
{"formula": "ScCo4Sn", "space_group": "F-43m", "property": "Bader charges", "method": {"name": "r²SCAN, with Bader's analysis of the density", "program": "our DFT code", "known_error": "In our tests on over 100 crystals, our DFT code's and VASP's mean charges of an element differed by 0.01 e in the median, and by about 0.3 e at most, in perchlorates, where our DFT code's match a calculation with all the electrons."}, "notes": ["A Bader charge is not an oxidation state: in a salt it's usually smaller, and in an alloy it also counts how the atoms share the space.", "Our own script averages the atoms' charges, and gives any maximum of the density on a bond between two like atoms of a non-metal or metalloid to those atoms.", "Electrons between the atoms, as in an electride, count as an atom's unless the density has a maximum there.", "The values leave out spin–orbit coupling.", "The remaining notes are on the crystal's structure and ground state.", "r²SCAN puts the magnetic metals Cr, Fe and Co too low in energy beside many of their compounds, so one that has been made can seem unstable, most of all where that element is among its competing phases.", "r²SCAN can give a metal moments that are too large, or that the real one lacks, and can choose the wrong order."], "structure": {"cell": {"a": 6.932}, "sites": [["Sc", "4a", 0, 0, 0], ["Co", "16e", 0.6261, 0.6261, 0.6261], ["Sn", "4c", 0.25, 0.25, 0.25]], "relaxed_in": "r²SCAN", "starting_structure": "a calculated one from the Alexandria database"}, "values": {"mean_charges_e": {"Sc": 1.52, "Co": -0.35, "Sn": -0.13}, "mean_basin_volumes_Å3": {"Sc": 10.3, "Co": 13.3, "Sn": 19.8}}, "ground_state": {"method": "r²SCAN", "program": "our DFT code", "energy_above_hull_meV_per_atom": 56, "magnetic_order": "ferromagnetic"}, "run_times": {"this_property": ["Our DFT code, r²SCAN single point with Bader charges (6 atoms, 1,024 k-points, spin-polarised): 82 s on 4 vCPUs (Intel Xeon)."]}}